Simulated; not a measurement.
{"formula": "LaAl3O6", "space_group": "C2/c", "property": "quasiparticle band gap", "method": {"name": "G₀W₀ from r²SCAN, without phonons or spin–orbit coupling, but for the values that name the coupling", "program": "dft", "known_error": "In our tests on 25 oxides such as SnO₂, CaO and LaAlO₃, G₀W₀ from r²SCAN missed 12 measured band gaps by 0.4 eV on average, either way, and lay 0.3 above 13 edges of absorption."}, "notes": ["r²SCAN puts the empty f levels of La among the d levels and mixes the two, which GW on fixed orbitals can't undo. Where those states form the conduction bottom, the gap can come out too wide. In our tests on eleven such crystals, a start from HSE06 gave from 0.7 eV less to 0.5 more than one from r²SCAN, and 0.2 less in the median, where in other wide gaps it gives 0.2 to 0.5 more.", "For the gap with spin–orbit coupling, each band edge is moved as the coupling moves it in r²SCAN.", "Excitons absorb light below this gap: by some tens of meV in a covalent semiconductor, by up to several tenths of an eV in an oxide, and by 1 to 4 eV where molecular ions or separate groups, such as NO₂⁻ or VO₄³⁻, hold them.", "The DFT code gives the quasiparticle levels, and our own scripts extrapolate them in plane waves and k-points and interpolate them onto a denser mesh of k-points.", "Coordinates of k are in the reciprocal axes of the conventional cell."], "values": {"band_gap_eV": 6.88, "gap_type": "indirect, but nearly direct", "valence_top_at": "zone-boundary point k = (1, 0, 0)", "conduction_bottom_at": "Γ", "least_direct_gap_eV": 6.97, "least_direct_gap_at": "Γ", "numerical_error_eV": 0.1, "quasiparticle_weight_at_valence_top": 0.78, "quasiparticle_weight_at_conduction_bottom": 0.85, "gap_between_the_same_states_in_r²SCAN_eV": 4.67, "gap_between_the_same_states_with_bare_exchange_eV": 14.1, "band_gap_with_spin_orbit_eV": 6.88, "least_direct_gap_with_spin_orbit_eV": 6.97}, "structure": {"cell": {"a": 10.785, "b": 8.888, "c": 6.23, "beta": 119.04}, "sites": [["La", "4e", 0, 0.1851, 0.25], ["Al", "4e", 0, 0.8084, 0.25], ["Al", "8f", 0.2042, 0.4411, 0.1754], ["O", "8f", 0.103, 0.2841, 0.0214], ["O", "8f", 0.1097, 0.0804, 0.6807], ["O", "8f", 0.1725, 0.4291, 0.4356]], "relaxed_in": "r²SCAN", "starting_structure": "a calculated one from the Alexandria database"}, "ground_state": {"method": "r²SCAN", "program": "dft", "energy_above_hull_meV_per_atom": 103, "band_gap_eV": 4.67, "magnetic_order": "none"}, "notes_on_the_results": {"notes": ["On 27 k-points, with the screening and the empty bands cut off at 100 eV, G₀W₀'s gap is an unconverged 6.31 eV. Extrapolating the mesh, from 12 and 27 points, changes that by −0.01 eV. Extrapolating the basis, by runs with harder PAW files and cutoffs of up to 260 eV on a coarser mesh, and by a remainder that is fitted to higher cutoffs in small cells, changes it by +0.58 eV. The numerical error is about ±0.10 eV, mostly from the basis.", "Spin–orbit coupling changes r²SCAN's gap by under 0.02 eV."]}, "run_times": {"this_property": ["G₀W₀@r²SCAN quasiparticle energies with their ground state, 3 runs (20 atoms): from 27 s (4 k-points, 649 bands, 100 eV screening cutoff) to 59 s (4 k-points, 718 bands, 105 eV screening cutoff) on 4 vCPUs (AMD EPYC), summing to 2.3 min.", "G₀W₀@r²SCAN quasiparticle energies with their ground state, 3 runs (20 atoms): from 23 s (3×3×3 k-mesh, 649 bands, 100 eV screening cutoff) to 2.4 min (4 k-points, 2,565 bands, 260 eV screening cutoff) on 16 vCPUs, summing to 3.2 min.", "r²SCAN single point with band energies (20 atoms, 36 k-points, bands at 11 k-points): 7 s on 4 vCPUs (Intel Xeon 6975P-C).", "r²SCAN+SOC single point with band energies (20 atoms, 36 k-points, with a search for the band edges over many further k-points): 30 s on 16 vCPUs (Intel Xeon).", "Together these used 68 vCPU-minutes."]}}